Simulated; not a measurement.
{"formula": "Sr2Mg4Zn3Ga", "space_group": "P-4m2", "property": "orbital make-up of the electronic states", "method": {"name": "r²SCAN, with Löwdin's projections of the states", "program": "our DFT code", "known_error": "In our tests on 61 crystals, our DFT code and VASP agreed within 0.05 eV on a centre and 1 point on a share nine times in ten, but another choice of orbitals often changes a share by 10 to 60% of itself, and typically moves a centre by 0.1 eV, or by 0.3 for an early metal's d and 0.7 for a metal's p."}, "notes": ["Our DFT code projects the states on free atoms' orbitals, made orthogonal by Löwdin's method, and our own script averages over energy, so counts and shares are approximate.", "A shell's centre is the mean energy of the middle 80% of its filled states, over all its element's atoms, and its marks are the means around their 10% and 90% points. Its count includes its share of the bonds, so a formally empty shell has one too.", "In our tests against measurement (in arXiv:1505.05245 and arXiv:2007.11150), r²SCAN put the d states of Zn and Cd 1.6 to 3.2 eV too high.", "Energies are from the Fermi level, and states are counted down to −17 eV. A shell may have gaps between its marks, so its centre is a mean and needn't be a level. Weight in a distant band can pull a mark far out, and the centre too.", "Densities of states are of both spins, and are converged to about 5%, except beside narrow peaks and in dips. Those at the Fermi level are averaged over about 0.1 eV, so beside a steep edge they take in its tail.", "The empty d shell of Sr is projected on for the shares, and not for the counts.", "The d shell of Sr is wide enough to take in part of the neighbours' states, so its weight at the Fermi level can be too high."], "caution": "Some of these results are doubtful; see the notes after them.", "values": {"filled_shells": {"Zn 3d": {"electrons_per_atom": 10.0, "centre_eV": -7.35, "lower_mark_eV": -7.4, "upper_mark_eV": -7.3}, "Ga 4s": {"electrons_per_atom": 1.7, "centre_eV": -5.99, "lower_mark_eV": -7.7, "upper_mark_eV": -2.6}, "Ga 4p": {"electrons_per_atom": 3.6, "centre_eV": -1.81, "lower_mark_eV": -4.6, "upper_mark_eV": -0.4}}, "states_at_the_fermi_level_per_eV_per_atom": 0.59, "mean_states_per_eV_per_atom_in_ranges_from_the_fermi_level": {"−1.5 to 0 eV": 0.49, "−0.3 to 0 eV": 0.58, "0 to 0.3 eV": 0.55, "0 to 1.5 eV": 0.42}, "shares_at_the_fermi_level_percent": {"Sr 4d": 38, "Ga 4p": 12, "Ga 4s": 1, "the rest": 49}, "states_at_the_fermi_level_per_eV_per_atom_of_its_element": {"Sr 4d": 1.12, "Zn 3d": 0.005, "Ga 4s": 0.049, "Ga 4p": 0.69}}, "structure": {"cell": {"a": 4.658, "c": 11.246}, "sites": [["Sr", "2g", 0, 0.5, 0.2598], ["Mg", "1a", 0, 0, 0], ["Mg", "1b", 0.5, 0.5, 0], ["Mg", "2g", 0, 0.5, 0.6256], ["Zn", "1c", 0.5, 0.5, 0.5], ["Zn", "2g", 0, 0.5, 0.8655], ["Ga", "1d", 0, 0, 0.5]], "relaxed_in": "r²SCAN", "starting_structure": "a calculated one from the Alexandria database"}, "ground_state": {"method": "r²SCAN", "program": "our DFT code", "energy_above_hull_meV_per_atom": 80, "magnetic_order": "none"}, "notes_on_the_results": {"notes": ["Within 1.5 eV of the Fermi level the density of states, per eV and atom and averaged over about 0.1 eV, is highest (0.62) at −0.30 eV. It stays above half of that from −1.98 to +1.43 eV, which reaches beyond those 1.5 eV. Within 1.5 eV of the Fermi level it is lowest (0.28) at the upper end of that range.", "The rest of the states lies in shells that aren't named, such as most elements' outer s, or in no orbital, as between the atoms. At the Fermi level it is so large that the named shells are a poor description. Most metals' empty p shells aren't projected on, so their neighbours' counts and shares take in part of that weight."]}, "run_times": {"this_property": ["Our DFT code, r²SCAN single point with density of states, 2 runs (10 atoms, 256 k-points, 1,176-point k-mesh for the density of states): 30 to 31 s each on 16 vCPUs (AMD EPYC).", "Of these, the runs added for the analysis of the shells (methods run: r²SCAN) used 8.3 vCPU-minutes.", "Of these, the runs added for the analysis of the Fermi level (methods run: r²SCAN) used 8.0 vCPU-minutes.", "A calculation may also rest on runs that weren't added for it."]}}